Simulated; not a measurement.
{"property": "binding of a point defect to a dislocation", "host": "AlP", "host_structure": "zinc-blende", "dislocation": "30° Shockley partial", "burgers_vector": "1/6⟨112⟩, 2.24 Å long", "line": "⟨110⟩", "glide_plane": "{111}", "core": "P core", "form": "glide set, with its core atoms paired along the line", "defect": "Sn in place of Al", "series": ["Substitutes for Al, and its vacancy, at the 30° Shockley partial (P core) in AlP, by defect", "Sn in place of Al at the dislocations of AlP, by dislocation"], "definition": "The defect's energy in the perfect crystal less that at its best place found at the core, each over the same cell without it, so that a positive value means attraction. The defect is defined by the atoms added and removed, and may take any shape. The main value has the Fermi level at the middle of each method's own gap, and on each side the charge that HSE06 makes stable there, among those found. The cores' own bands keep their filling.", "cell": "A periodic cell of 576 atoms, 15.5 Å long along the line, has two straight dislocations of opposite sign, joined by a ribbon of intrinsic stacking fault. Each lies 19 Å from the nearest other, and the cell was strained to cancel its mean stress, except along the line. The two cores are chemically unlike, and can carry opposite charges, which shifts each one's electrostatic potential. One dislocation takes the defect.", "method": "Plane-wave PAW DFT in our DFT code, at 0 K, with no vibrations or spin–orbit coupling. Every run has a cutoff of 330 eV (the middle of its fade, and below the program's default for many elements) and Gaussian smearing of 0.01 eV. r²SCAN relaxed the structures, at its own lattice. The values in HSE06 and a dielectric-dependent r²SCAN hybrid (13.6% exact exchange, which is 1/ε∞ in r²SCAN) are single points on those. Each supercell's energy follows our DFT code's search for lower electronic states, magnetic ones included. The reference is a perfect supercell of 576 atoms with the same length along the line. Forces are under 0.02 eV/Å, at the k-point (¼, ¼, ¼). Charged cells have Kumagai and Oba's correction, with r²SCAN's static permittivity (a mean of 9.5), and the two cells are aligned by the potential at the atoms farthest from the cores. A charge counts only where our own test finds its carriers bound to the defect, and not spread through the cell or along a core. A carrier that only a hybrid's own relaxation would trap is missed.", "search": "At the core the learned potential PET-MAD made 67 relaxations, from unlike sites and from random leaps. At each charge of the main search another learned potential relaxed 47 starts. DFT relaxed 34 structures: the lowest of those and some sites picked for their strain or bonding, and at other charges its own lowest and some with a bond opened, and some for their likeness to the crystal's best. The perfect crystal was searched likewise, with 4 in DFT.", "known_errors": "This kind of calculation missed its small check against measurements. In Si, r²SCAN binds neutral O 44% and neutral B 90% more strongly than measured, and neutral Au 53% more weakly, though measurements average over sites. A weaker check of sites, mostly against images of nitride alloys, passed with 9 of 10: in eight cases in GaN, AlN and diamond (four from one experiment) r²SCAN puts the solute on the observed side of the core, as its size alone would, and in GaN it picks the dislocation that gathers more Al, but not the one that gathers more Mg. Binding energies in other hosts, and the charge levels, are unchecked. In 15 repeats, a cell with 1.8 times the atoms changed r²SCAN's binding by 0.025 eV (3%) on average, and by up to 0.08 eV (20%) for a charged dopant in GaAs. In 5, a longer line changed it by 0.016 eV (1%) on average. In 29 random cases, two searches from different seeds, one twice as wide and neither with exchanges of atoms, gave main values within 0.05 eV in 25. For a vacancy and an interstitial in SiC they differed by 0.6 and 0.7 eV (19 and 66%). In 6 cases the energy at some charge differed by over 0.1 eV, so the other charges and the levels are less sure. On 67 bindings in 14 semiconductors, r²SCAN in VASP differed by 0.024 eV (2%) on average, and at most by 0.18 eV (43%), for Cu in InP. That leaves out five in which VASP ended in another spin state, and those in which it gave no value. In 58 tests of r²SCAN, PBEsol and RPBE on small cells, these settings gave forces within 0.5% of those at 600 eV with the default cores.", "doubts": ["A charged defect's binding here includes the electrostatic potential of a charged line, which depends on the distance to the other core, and in a real crystal on its screening.", "Some of these results are doubtful; see the notes after them."], "charge": {"at_the_core": 1, "in_the_perfect_crystal": 1}, "binding_energy_eV": {"r²SCAN": -0.07, "HSE06": -0.08, "dielectric-dependent r²SCAN hybrid": -0.08}, "agreement": "All find repulsion. They span 0.01 eV, or 13% of their mean size.", "by_charge": {"+1": {"r²SCAN at the core": "4 P at 2.50–2.54 Å, 0.0 μB", "r²SCAN in the perfect crystal": "4 P at 2.50 Å, 0.0 μB", "binding_eV": {"r²SCAN": -0.07, "HSE06": -0.08}}, "0": {"r²SCAN at the core": "4 P at 2.57–2.60 Å, 1.0 μB", "r²SCAN in the perfect crystal": "leaves electrons in a band"}, "−1": {"r²SCAN at the core": "4 P at 2.46–2.56 Å, 0.0 μB", "r²SCAN in the perfect crystal": "leaves electrons in a band"}, "−2": {"r²SCAN at the core": "5 P at 2.57–3.09 Å, 1.0 μB, but not stable while the clean core is neutral, so the core itself may hold these carriers", "r²SCAN in the perfect crystal": "not calculated"}, "−3": {"r²SCAN at the core": "5 P at 2.60–3.11 Å, 0.0 μB, but not stable while the clean core is neutral, so the core itself may hold these carriers", "r²SCAN in the perfect crystal": "not calculated"}}, "charge_levels": {"about": "Transitions between the charges that count, in eV above the perfect crystal's valence edge, so with no shallow, hydrogen-like ones. HSE06 has only the charges that r²SCAN makes stable, or nearly so, in or near its gap, at the core or in the crystal. The core's are given only within the window in which the clean core stays neutral, as judged by the clean array's bands and by opening a bond to trap two carriers.", "r²SCAN": {"crystal's_gap": 1.92, "in_the_perfect_crystal": "none found", "window": [1.04, 1.38], "at_the_core": "none found", "binding_eV_with_the_Fermi_level_at_the_window's_ends": [-0.01, 0.67]}, "HSE06": {"crystal's_gap": 2.28, "in_the_perfect_crystal": "none found", "window": [1.08, 1.72], "at_the_core": {"+1/−1": 1.35}, "binding_eV_with_the_Fermi_level_at_the_window's_ends": [-0.08, 0.67]}}, "by_place": {"about": "r²SCAN's binding at each unlike place that it relaxed, with the charge +1 there and in the perfect crystal. It leaves out 1 where the defect didn't hold that charge or the other dislocation changed, which may be lower.", "columns": ["x from the core's middle (Å)", "y", "the clean site's volume (% over the crystal's)", "nearest atoms", "binding (eV)"], "rows": [[-8.6, 9.8, 0.1, "4 P at 2.50–2.51 Å", 0.03, "between the dislocations"], [3.8, 3.4, 1.9, "4 P at 2.50–2.54 Å", -0.07], [-3.1, 3.4, 0.3, "4 P at 2.51–2.53 Å", -0.08], [-3.1, 3.4, -0.1, "4 P at 2.51–2.54 Å", -0.08], [5.1, 0.3, 0.7, "4 P at 2.51–2.53 Å", -0.1], [0.4, 3.3, 4.9, "4 P at 2.49–2.58 Å", -0.11], [0.9, -6.2, -2.7, "4 P at 2.46–2.50 Å", -0.16], [-2.2, 0.3, 8.1, "4 P at 2.51–2.59 Å", -0.17], [1.8, 0.2, 8.7, "4 P at 2.51–2.59 Å", -0.19], [-2.4, 0.3, 0.1, "4 P at 2.49–2.53 Å", -0.22], [1.9, 0.3, -0.5, "4 P at 2.49–2.52 Å", -0.24]]}, "structures_in_r²SCAN": {"about": "Of the main states. Atoms are given in Å from the guest, with z along the line, and at the core y normal to {111}. The crystal's nearest neighbours are 2.37 Å apart. A Löwdin charge depends on its basis, and suits only a comparison of the two places.", "clean_core": {"period_ang": 7.75, "in_7.75_ang_of_line": {"rings_of_3_4_5_or_7_atoms": {"5": 3}, "atoms_without_their_four_usual_neighbours": {"P bonded to 3 Al and 1 P": 2}}, "shortest_and_longest_bonds_ang": {"Al–P": [2.32, 2.46], "P–P": [2.28, 2.28]}, "least_and_greatest_bond_angle_deg": [90, 125]}, "at_the_core": {"ang_from_the_core's_middle": 5.1, "side": "away from the extra half-plane (stretched)", "clean_site's_Voronoi_volume_percent_over_the_crystal's": 1.9, "clean_site's_neighbours": {"P": 4}, "electron's_potential_energy_at_the_clean_site_over_the_far_atoms'_eV": -0.26, "nearest_atoms": "4 P at 2.50–2.54 Å", "ang_off_its_site": 0.01, "host_atoms_that_moved_over_0.3_bonds": 0, "Lowdin_charge_e": 0.59, "moment_added_to_the_cell_muB": 0.0, "charge_correction_eV": 0.08, "atoms": ["Sn 0.00 0.00 0.00", "P 1.22 -0.82 -2.02", "P -0.04 2.51 -0.09", "P 1.25 -0.79 2.07", "P -2.38 -0.89 -0.10", "Al -2.03 -3.21 0.46", "Al 1.30 -3.19 -1.69", "Al -1.21 3.21 1.87", "Al 0.00 0.04 3.91", "Al -3.48 -0.03 1.80", "Al 2.26 3.21 -0.01", "Al 0.00 0.04 -3.94", "Al 3.47 0.03 -1.88", "Al -1.21 3.21 -2.09", "Al 3.49 0.05 2.01", "Al -3.46 -0.04 -2.18", "Al 1.46 -3.18 2.18"]}, "in_the_perfect_crystal": {"nearest_atoms": "4 P at 2.50 Å", "ang_off_its_site": 0.0, "host_atoms_that_moved_over_0.3_bonds": 0, "Lowdin_charge_e": 0.59, "moment_added_to_the_cell_muB": 0.0, "charge_correction_eV": 0.08, "atoms": ["Sn 0.00 0.00 0.00", "P 1.18 -0.84 -2.04", "P 1.18 -0.84 2.04", "P 0.00 2.50 0.00", "P -2.36 -0.84 0.00", "Al -0.02 0.01 -3.93", "Al -0.02 0.01 3.93", "Al -3.40 0.01 -1.98", "Al -1.15 3.20 1.98", "Al 3.41 0.01 1.95", "Al 3.41 0.01 -1.95", "Al -1.15 3.20 -1.98", "Al 1.13 -3.22 -1.95", "Al -3.40 0.01 1.98", "Al 2.29 3.20 0.00", "Al 1.13 -3.22 1.95", "Al -2.25 -3.22 0.00"]}}, "notes_on_the_results": {"doubts": ["At the main charge, a state 0.32 eV lower in r²SCAN was set aside, as the other dislocation's bonds had changed in it.", "The defect is hardly bound or is repelled, so the value is only that of the best place tried, 5 Å from the core's middle, and would tend to zero farther out.", "In r²SCAN the clean cell would itself take up charge at that Fermi level, so the neutral line isn't the true reference there."]}, "run_times": ["r²SCAN relaxation of the host alone in the dipole's cell, with a search for lower electronic states, in our DFT code (576 atoms): 26 s on one H100.", "a search of a defect's sites and shapes, with the learned potential PET-MAD, 2 runs (576 atoms): 165 to 294 s each on 16 vCPUs (AMD EPYC 9755).", "r²SCAN relaxation of the defect in the dipole's cell, with a search for lower electronic states, in our DFT code, 34 runs (576 atoms): 25 to 83 s each on one H100.", "relaxations with a learned potential, and not DFT, 8 runs (576 atoms): 4 to 14 s each on one shared H100.", "r²SCAN relaxation of the host after the guest has left, in the dipole's cell, with a search for lower electronic states, in our DFT code, 6 runs (576 atoms): 35 to 40 s each on one H100.", "HSE06 single point of the defect in the dipole's cell, with a search for lower electronic states, in our DFT code, 4 runs (576 atoms): 47 to 50 s each on one H100.", "HSE06 single point of the host alone in the dipole's cell, with a search for lower electronic states, in our DFT code (576 atoms): 45 s on one H100.", "r²SCAN relaxation of carriers that the clean core traps, in the dipole's cell, with a search for lower electronic states, in our DFT code, 2 runs (576 atoms): 28 to 35 s each on one H100.", "HSE06 single point of carriers that the clean core traps, in the dipole's cell, with a search for lower electronic states, in our DFT code (576 atoms): 48 s on one H100.", "dielectric-dependent r²SCAN hybrid single point of the defect in the dipole's cell, with a search for lower electronic states, in our DFT code (576 atoms): 66 s on one H100.", "dielectric-dependent r²SCAN hybrid single point of the host alone in the dipole's cell, with a search for lower electronic states, in our DFT code (576 atoms): 65 s on one H100.", "r²SCAN relaxation of the host alone in the perfect supercell, with a search for lower electronic states, in our DFT code (576 atoms): 24 s on one H100.", "r²SCAN relaxation of the defect in the perfect supercell, with a search for lower electronic states, in our DFT code, 4 runs (576 atoms): 25 to 51 s each on one H100.", "HSE06 single point of the defect in the perfect supercell, with a search for lower electronic states, in our DFT code (576 atoms): 47 s on one H100.", "HSE06 single point of the host alone in the perfect supercell, with a search for lower electronic states, in our DFT code (576 atoms): 44 s on one H100.", "dielectric-dependent r²SCAN hybrid single point of the defect in the perfect supercell, with a search for lower electronic states, in our DFT code (576 atoms): 66 s on one H100.", "dielectric-dependent r²SCAN hybrid single point of the host alone in the perfect supercell, with a search for lower electronic states, in our DFT code (576 atoms): 68 s on one H100."]}